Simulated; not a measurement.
{"formula": "CsAgCoCl4", "space_group": "P2_1/m", "property": "band gap", "method": {"name": "HSE06, without phonons or spin–orbit coupling", "program": "dft", "known_error": "In our tests on 44 magnetic insulators of 3d metals, HSE06 missed the measured gap, mostly an edge of absorption, by 0.7 eV on average, and was usually too wide."}, "notes": ["Whether the gap is direct is judged in the zone of the magnetic cell, which is twice as large as the crystal's primitive cell and folds its bands.", "Excitations within a partly filled d shell can absorb light far below this gap.", "The remaining notes are on the crystal's structure and ground state.", "r²SCAN+U+rVV10 can choose the wrong magnetic order, or give one to a crystal that really has none."], "structure": {"cell": {"a": 5.992, "b": 7.109, "c": 9.255, "beta": 106.09}, "sites": [["Cs", "2e", 0.2335, 0.25, 0.4076], ["Ag", "2e", 0.6325, 0.25, 0.9831], ["Co", "2e", 0.1389, 0.25, 0.8069], ["Cl", "2e", 0.0727, 0.25, 0.0345], ["Cl", "2e", 0.8139, 0.25, 0.6121], ["Cl", "4f", 0.3665, -0.0012, 0.784]], "relaxed_in": "r²SCAN+U+rVV10 (U = 2.3 eV on Co)", "starting_structure": "a calculated one from the Alexandria database"}, "values": {"band_gap_eV": 4.06, "gap_type": "indirect, but nearly direct", "least_direct_gap_eV": 4.09, "sizes_of_the_largest_moments_within_atomic_spheres_μB": {"Co": 2.57}}, "ground_state": {"method": "r²SCAN+U+rVV10", "program": "dft", "energy_above_hull_meV_per_atom": 42, "band_gap_eV": 2.92, "magnetic_order": "antiferromagnetic"}, "run_times": {"this_property": ["HSE06 single point with band energies (28 atoms, 12 k-points, bands at 7 k-points, spin-polarised): 2.2 min on 32 vCPUs (AMD EPYC)."]}}